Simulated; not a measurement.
{"formula": "Y2Cu2O5", "space_group": "Pna2_1", "property": "a calculation that gave no result", "of": {"calculation": "magnetocrystalline anisotropy", "settings": {"functional": "r2SCAN", "self-consistent": false}}, "method": {"name": "magnetocrystalline anisotropy, for the crystal as relaxed in r²SCAN", "program": "dft"}, "notes": ["The remaining notes are on the crystal's structure and ground state.", "r²SCAN can choose the wrong magnetic order, or give one to a crystal that really has none."], "caution": "The crystal's structure or ground state is in some doubt; see the notes after the results.", "structure": {"cell": {"a": 10.804, "b": 3.506, "c": 12.451}, "sites": [["Y", "4a", 0.0429, 0.2203, 0], ["Y", "4a", 0.2074, 0.2194, 0.3281], ["Cu", "4a", 0.0116, 0.34, 0.7161], ["Cu", "4a", 0.2378, 0.1556, 0.6125], ["O", "4a", 0.075, 0.7264, 0.3545], ["O", "4a", 0.0725, 0.2775, 0.5666], ["O", "4a", 0.1248, 0.3467, 0.1641], ["O", "4a", 0.1754, 0.7234, 0.9743], ["O", "4a", 0.1768, 0.2164, 0.7625]], "relaxed_in": "r²SCAN", "starting_structure": "a measured one from the Crystallography Open Database"}, "ground_state": {"method": "r²SCAN", "program": "dft", "energy_above_hull_meV_per_atom": 31, "magnetic_order": "antiferromagnetic"}, "notes_on_the_results": {"notes": ["The anisotropy is not settled, since the spins' response to spin–orbit coupling comes out unstable. An unstable response may be the method's fault, or the calculated collinear order may be no minimum.", "The remaining notes are on the crystal's structure and ground state.", "Without a U, the gap in r²SCAN of a compound with moments on an open d shell can be several times too narrow."]}, "run_times": {"this_calculation": ["r²SCAN single point with force-theorem magnetic anisotropy, stopped by an error, 3 runs (36 atoms, 24 k-points, spin-polarised): 2.6 to 3.2 min each on 16 vCPUs (AMD EPYC), summing to 8.7 min."]}}